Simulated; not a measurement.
{"formula": "Rb2HfI2Cl4", "space_group": "I4/mmm", "property": "spin–orbit splittings at the band edges", "method": {"name": "r²SCAN with spin–orbit coupling", "program": "dft", "known_error": "In our tests on 11 semiconductors with no atom heavier than tellurium, r²SCAN's split-off energies were typically 5% under the measured ones (in Carrier and Wei, arXiv:cond-mat/0403409), while its gaps are usually too narrow, and its spin splittings have had only one test against measurement (Sakano et al., arXiv:1205.3005)."}, "notes": ["The bands, and so the gap, were made self-consistent with spin–orbit coupling, with no atom moved.", "The crystal has an inversion, which with time reversal keeps every level twofold, so no band's spins are split.", "The remaining notes are on the crystal's structure and ground state.", "The gap of a halide in r²SCAN+rVV10 is typically 25 to 35% too narrow, by our tests.", "With spin–orbit coupling a gap in r²SCAN+rVV10 is usually too narrow, so it needn't be nearer the real one than the gap without."], "values": {"r²SCAN_gap_without_the_coupling_eV": 3.35, "r²SCAN_gap_with_the_coupling_eV": 3.04, "valence_top_at": "Γ", "conduction_bottom_at": "Γ", "valence_spin_splitting_meV": 0, "valence_spin_splitting_coefficient_α_eV_Å": 0, "conduction_spin_splitting_meV": 0, "conduction_spin_splitting_coefficient_α_eV_Å": 0}, "structure": {"cell": {"a": 7.471, "c": 10.726}, "sites": [["Rb", "4d", 0, 0.5, 0.25], ["Hf", "2a", 0, 0, 0], ["I", "4e", 0, 0, 0.2668], ["Cl", "8h", 0.2308, 0.2308, 0]], "relaxed_in": "r²SCAN+rVV10", "starting_structure": "a calculated one from the Alexandria database"}, "ground_state": {"method": "r²SCAN+rVV10", "program": "dft", "energy_above_hull_meV_per_atom": 20, "magnetic_order": "none"}, "notes_on_the_results": {"notes": ["Without the coupling, neither edge is a threefold level that lies clear of the other bands, so no split-off energy is given."]}, "run_times": {"this_property": ["r²SCAN single point, 2 runs (9 atoms): 12 s (3×3×3 k-mesh) and 20 s (5×5×5 k-mesh) on 4 vCPUs (Intel Xeon).", "r²SCAN single point with band energies, 2 runs (9 atoms, 3×3×3 k-mesh): 12 s (bands at 3 k-points) and 27 s (bands at 42 k-points) on 4 vCPUs (Intel Xeon).", "r²SCAN+SOC single point with band energies (9 atoms, 3×3×3 k-mesh, with a search for the band edges over many further k-points): 9 s on 16 vCPUs (Intel Xeon).", "Together these used 7.1 vCPU-minutes."]}}